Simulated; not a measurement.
{"property": "how strain changes a point defect's energies", "host": "fluorite-type NiSi2", "formula": "NiSi2", "defect": "Au on a site of Ni", "symbol": "Au_Ni", "method": "Plane-wave PAW DFT, in a supercell of 96 sites with 6×6×6 k-points, Methfessel–Paxton smearing of 0.2 eV and the defect's own symmetry, at 0 K and without vibrations, dispersion or spin–orbit coupling. It started on that site and was rattled and relaxed, and no other site was searched. PBEsol relaxed the atoms to 0.005 eV/Å without strain, and to 0.01 at each strain of the series. r²SCAN and RPBE each moved the atoms again, without strain. Each method has its own lattice and elastic constants, and its cutoff's middle is 390 eV in PBEsol, 570 eV in r²SCAN and 390 eV in RPBE. Each relaxed cell was searched for lower electronic states of that symmetry. A strained one starts from the unstrained structure and magnetic order, so another form may come lower under strain. Dipoles come from the stress less the perfect supercell's, averaged over the defect's own symmetry.", "known_error": "On about 4×4×4 k-points the main method (PBEsol, or RPBE in Fe, Co and Ni) missed 63 measured volumes of solutes and vacancies in elemental metals by just over 25% of their mean size on average, with every clear sign right, which narrowly fails a mark that was set beforehand. It was worst in iron and for both vacancies that were checked, whose contractions came out about twice the measured ones. No compound was checked. The series' departures from straight lines depend on the k-mesh, and are unsure.", "definitions": "Strain and stress are positive in tension. The conventional cell's a lies along x and its b in the plane of x and y, and tensors are listed as xx, yy, zz, yz, xz and xy. The elastic dipole is minus the formation energy's slope in the strain, with the atoms' chemical potentials fixed. The relaxation volume is that energy's slope in the pressure, where 1 Å³ is 6.24 meV/GPa. It's the crystal's change of volume at a fixed number of sites. An atom's listed neighbours are only its nearest, and may leave out bonds that are over about a tenth longer. Under biaxial strain the crystal is a film on the named plane with a free face, and under uniaxial stress a bar along the named direction with free sides, both by linear elasticity.", "notes": [], "host_crystal": {"space_group": "Fm-3m", "a_b_c_Å": {"PBEsol": [5.39, 5.39, 5.39], "r²SCAN": [5.386, 5.386, 5.386], "RPBE": [5.479, 5.479, 5.479]}, "volume_per_atom_Å3": {"PBEsol": 13.05, "r²SCAN": 13.02, "RPBE": 13.7}, "bulk_modulus_GPa": {"PBEsol": 160, "r²SCAN": 162, "RPBE": 138}, "elastic_constants_in_PBEsol_GPa": {"C11": 198, "C12": 141, "C44": 81}}, "structure_in_PBEsol": {"point_group_within_0.04_Å": "m-3m", "in_words": "One Au has 8 Si at 2.50 Å, and lies on a site of Ni, which in the perfect crystal has 8 neighbours at a mean 2.33 Å.", "nearest_atoms_Å": ["Au 0.00 0.00 0.00", "Si 1.44 1.44 1.44", "Si -1.44 1.44 -1.44", "Si -1.44 -1.44 1.44", "Si -1.44 -1.44 -1.44", "Si 1.44 1.44 -1.44", "Si 1.44 -1.44 1.44", "Si 1.44 -1.44 -1.44", "Si -1.44 1.44 1.44"]}, "Bader_charges_and_volumes_in_PBEsol": "Au -1.66 e and 22.1 Å³; the perfect host's Ni -0.98 e and 13.4 Å³; the perfect host's Si +0.49 e and 12.9 Å³", "elastic_dipole_eV": {"PBEsol": [14.5, 14.5, 14.5, 0.0, 0.0, 0.0], "r²SCAN": [15.6, 15.6, 15.6, 0.0, 0.0, 0.0], "RPBE": [13.4, 13.4, 13.4, 0.0, 0.0, 0.0]}, "relaxation_volume_Å3": {"PBEsol": 14.5, "r²SCAN": 15.5, "RPBE": 15.5}, "slopes_of_the_formation_energy": {"meV_per_%_of_biaxial_strain": {"(0 0 1)": {"PBEsol": -83, "r²SCAN": -96, "RPBE": -78}}, "meV_per_%_of_strain_under_uniaxial_stress": {"[1 0 0]": {"PBEsol": -24, "r²SCAN": -28, "RPBE": -23}}}, "agreement_of_the_methods": "Each of the defect's volumes and slopes has 3 methods. Of the 3 that aren't close to zero, they agree on every sign, and their range is a median 19% of the largest size.", "series_in_PBEsol": {"hydrostatic_pressure": {"volume_change_%": [-1.5, 0.0, 1.5], "pressure_GPa": [2.49, 0.0, -2.32], "defect": {"change_in_formation_energy_meV": [222, 0, -213], "mean_distance_from_Au_to_its_8_nearest_Si_Å": [2.488, 2.5, 2.513]}}, "biaxial_strain_on_(0 0 1)": {"strain_%": [-2.0, -1.0, 0.0, 1.0, 2.0], "stress_GPa": [-3.0, -1.44, 0.0, 1.37, 2.76], "volume_change_per_unit_strain": 0.57, "defect": {"change_in_formation_energy_meV": [154, 78, 0, -90, -191], "mean_distance_from_Au_to_its_8_nearest_Si_Å": [2.492, 2.496, 2.5, 2.505, 2.511]}}, "uniaxial_stress_along_[1 0 0]": {"strain_%": [-1.0, 0.0, 1.0], "stress_GPa": [-0.8, 0.0, 0.81], "volume_change_per_unit_strain": 0.17, "defect": {"change_in_formation_energy_meV": [22, 0, -26], "mean_distance_from_Au_to_its_8_nearest_Si_Å": [2.499, 2.5, 2.502]}}}, "run_times": ["PBEsol relaxation, in the DFT code (96 atoms): 39 s on 16 vCPUs (AMD EPYC).", "PBEsol relaxation and search for lower states of the perfect supercell, in the DFT code (96 atoms): 55 s on 16 vCPUs (AMD EPYC).", "PBEsol relaxation and search for lower states, in the DFT code (96 atoms): 96 s on 16 vCPUs (AMD EPYC).", "PBEsol relaxations and searches for lower states under strain of the perfect supercell, in the DFT code, 3 runs (96 atoms): 97 to 246 s each on 16 vCPUs (AMD EPYC).", "PBEsol relaxations and searches for lower states under strain, in the DFT code, 3 runs (96 atoms): 129 to 581 s each on 16 vCPUs (AMD EPYC, Intel Xeon).", "r²SCAN relaxation and search for lower states of the perfect supercell, in the DFT code (96 atoms): 91 s on 16 vCPUs (AMD EPYC).", "r²SCAN relaxation and search for lower states, in the DFT code (96 atoms): 205 s on 16 vCPUs (Intel Xeon).", "RPBE relaxation and search for lower states of the perfect supercell, in the DFT code (96 atoms): 55 s on 16 vCPUs (AMD EPYC).", "RPBE relaxation and search for lower states, in the DFT code (96 atoms): 97 s on 16 vCPUs (Intel Xeon)."]}